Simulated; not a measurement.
{"formula": "LiRuF6", "space_group": "R-3", "property": "dielectric response", "method": {"name": "r²SCAN finite displacements for the vibrations and the Born charges, by forces and Berry phases, and HSE06 perturbation theory for the electronic permittivity, at 0 K, in its magnetic order and averaged over that order's domains", "program": "dft", "known_error": "In our tests of this method on magnetic insulators in which HSE06 gave a value, most of them with a U, the electronic permittivity was typically 5% from the measured one (12 crystals, whose mean errors reached 10%), and the static one typically 7% (15, many measured at room temperature, whose mean errors reached 21%), but no tested crystal had a moment on a 4d or 5d metal."}, "notes": ["Perturbation theory here doesn't take r²SCAN with spin, so the electronic permittivity is HSE06's, on the same structure.", "The indices and the reflectance, at normal incidence, hold well below the gap and above the vibrations, and the polarisability is by Clausius and Mossotti's relation. A single permittivity is a mean over directions, and the single index and the reflectance follow from the mean electronic permittivity. The principal indices are listed lowest first, and the birefringence is their spread.", "Tensors have x along a and y in the plane of a and b, and a Born tensor is that of the atom at its site's listed position, with a row for each direction of the field.", "The listed frequencies are harmonic, at Γ and transverse, with each degenerate set given once. Stability away from Γ wasn't calculated.", "The remaining notes are on the crystal's structure and ground state.", "r²SCAN can choose the wrong magnetic order, or give one to a crystal that really has none."], "caution": "The crystal's structure or ground state is in some doubt; see the notes after the results.", "values": {"static_permittivity": 5.94, "electronic_permittivity": 2.47, "ionic_permittivity": 3.46, "refractive_index": 1.57, "principal_refractive_indices": [1.571, 1.574, 1.574], "birefringence": 0.003, "reflectance_below_the_gap": 0.05, "electronic_polarisability_Å3_per_formula_unit": 7.74, "static_permittivity_tensor": [[5.74, 0, 0], [0, 5.74, 0], [0, 0, 6.32]], "electronic_permittivity_tensor": [[2.48, 0, 0], [0, 2.48, 0], [0, 0, 2.47]], "born_charges_e": [{"site": "Li", "mean": 1.42, "tensor": [[1.36, -0.31, 0], [0.31, 1.36, 0], [0, 0, 1.54]]}, {"site": "Ru", "mean": 4.4, "tensor": [[4.46, 0.15, 0], [-0.15, 4.46, 0], [0, 0, 4.26]]}, {"site": "F", "mean": -0.97, "tensor": [[-0.9, -0.44, 0.48], [-0.5, -1.05, 0.55], [0.47, 0.51, -0.97]]}], "infrared_active_frequencies_cm-1": [206, 227, 266, 267, 315, 316, 631, 641], "permittivity_that_each_adds": [0.08, 0.11, 0.61, 1.02, 0.38, 0.65, 0.42, 0.18], "other_optical_frequencies_cm-1": [103, 142, 273, 276, 575, 663], "highest_polar_longitudinal_frequency_cm-1": 729}, "structure": {"cell": {"a": 5.026, "c": 13.505}, "sites": [["Li", "3a", 0, 0, 0], ["Ru", "3b", 0, 0, 0.5], ["F", "18f", 0.0141, 0.3831, 0.2467]], "relaxed_in": "r²SCAN", "starting_structure": "a calculated one from the Materials Project"}, "ground_state": {"method": "r²SCAN", "program": "dft", "energy_above_hull_meV_per_atom": 0, "magnetic_order": "antiferromagnetic"}, "notes_on_the_results": {"notes": ["Of the 3.46 that the ions add to the mean permittivity, 1.02 comes from the vibration at 267 cm⁻¹ (kinetic energy 42% Li, 42% F and 16% Ru), 0.65 from that at 316 cm⁻¹ (52% Li, 38% F and 10% Ru) and 0.61 from that at 266 cm⁻¹ (61% F, 23% Li and 17% Ru). The lowest vibration that adds 0.1 or more is at 227 cm⁻¹ (90% F and 10% Li), and adds 0.11. The polar vibrations' mean frequency, weighted by what each adds and taken over inverse squares, is 302 cm⁻¹.", "The lowest optical vibration's kinetic energy is 100% F, and the highest one's 100% F.", "The structure's symmetry forbids piezoelectricity.", "For comparison, the crystal was relaxed again and calculated wholly in PBEsol, with a U of 3.5 eV on Ru. Its volume there is 6.6% larger. Its gap on the k-mesh is then 2.10 eV. That gives a mean electronic permittivity of 2.59 and a static one of 6.60, with the lowest vibration at 73 cm⁻¹. That relaxation, and any run in PBEsol with phonons or Berry phases, count in this record's times, but not in its values.", "The remaining notes are on the crystal's structure and ground state.", "Without a U, the gap in r²SCAN of a compound with moments on an open d shell can be several times too narrow.", "The ground state leaves out spin–orbit coupling, which is strong on Ru, and can change or remove the moments, and with them the order and any gap."]}, "run_times": {"this_property": ["r²SCAN finite-difference Γ-point phonons with their ground state (16 atoms, 72 k-points, spin-polarised): 3.6 min on 16 vCPUs (Intel Xeon).", "r²SCAN single point with Berry-phase polarisation, 25 runs (16 atoms, 144 k-points, spin-polarised): 11 to 51 s each on 16 vCPUs, summing to 12 min.", "HSE06 single point (16 atoms, 24 k-points, spin-polarised): 10 s on 16 vCPUs (AMD EPYC).", "HSE06 DFPT permittivity and Born charges with their ground state (16 atoms, 24 k-points, further k-points of its own for the field's response, spin-polarised): 2.2 min on 16 vCPUs (AMD EPYC).", "PBEsol+U single point (16 atoms, 54 k-points, spin-polarised): 8 s on 4 vCPUs (Intel Xeon 6975P-C).", "PBEsol+U single point (16 atoms, 192 k-points, spin-polarised): 8 s on 16 vCPUs (AMD EPYC).", "PBEsol+U relaxation (16 atoms, 54 k-points, spin-polarised, 7 steps): 23 s on 4 vCPUs (Intel Xeon 6975P-C).", "PBEsol+U single point with band energies (16 atoms, 192 k-points, bands at 134 k-points, spin-polarised): 53 s on 4 vCPUs (Intel Xeon 6975P-C).", "PBEsol+U single point with band energies (16 atoms, 192 k-points, bands at 14 k-points, spin-polarised): 12 s on 16 vCPUs (AMD EPYC).", "PBEsol+U DFPT Γ-point phonons, permittivity and Born charges with their ground state (16 atoms, 72 k-points, further k-points of its own for the field's response, spin-polarised): 45 s on 16 vCPUs (AMD EPYC).", "Together these used 5.1 vCPU-hours."]}}